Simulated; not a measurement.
{"formula": "Rh7Sn", "space_group": "Fm-3m", "property": "electric field gradients and quadrupole couplings", "method": {"name": "r²SCAN", "program": "dft", "known_error": "In our tests on 74 crystals, 83 quadrupole couplings of various elements lay typically 10% from the measured ones, and within 25% four times in five, though small ones can be far off."}, "notes": ["The gradients are for atoms at rest. Vzz is the tensor's principal value of largest size. A site's number counts its element's sites in the structure's order.", "Spin–orbit coupling is left out, which can move the gradients at and beside Sn. In our tests it moved some heavy elements' by next to nothing, and Bi's in Bi₂Se₃ by over half."], "structure": {"cell": {"a": 7.72}, "sites": [["Rh", "4a", 0, 0, 0], ["Rh", "24d", 0, 0.25, 0.25], ["Sn", "4b", 0.5, 0.5, 0.5]], "relaxed_in": "r²SCAN", "starting_structure": "a calculated one from the Alexandria database"}, "values": {"sites": {"Rh1": {"Vzz_1e21_V_per_m2": 0.0}, "Rh2": {"Vzz_1e21_V_per_m2": 5.05, "asymmetry": 0.5, "Vzz_axis": "along ⟨110⟩ (towards a neighbouring Rh)"}, "Sn": {"Vzz_1e21_V_per_m2": 0.0}}}, "ground_state": {"method": "r²SCAN", "program": "dft", "energy_above_hull_meV_per_atom": 8, "magnetic_order": "none"}, "notes_on_the_results": {"notes": ["By Löwdin's projections, Rh2's d orbitals hold 8.25 electrons, and dxy + dx²−y² − (dxz + dyz)/2 − dz² is +0.12, with z along the axis of Vzz. These counts move charge from anions to cations, so they compare only between sites with like neighbours, and to about 0.03 electron. A positive imbalance makes Vzz more positive, but uneven p orbitals, which aren't counted, often outweigh it."]}, "run_times": {"this_property": ["r²SCAN single point with electric field gradients, 2 runs (8 atoms): 10 s (12×12×12 k-mesh) and 16 s (15×15×15 k-mesh) on 4 vCPUs (AMD EPYC).", "r²SCAN single point (8 atoms, 9×9×9 k-mesh): 5 s on 4 vCPUs (AMD EPYC).", "Together these used 2.1 vCPU-minutes."]}}